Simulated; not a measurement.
{"formula": "ScMg3Ag4", "space_group": "P4/mmm", "property": "optical response and colour of a metal", "method": {"name": "r²SCAN", "program": "dft", "known_error": "In our tests on 21 metals, its reflectance near 633 nm missed the measured one by 4 percentage points in the median, but by 19 to 28 in copper, TiN and AuAl₂, and in an earlier test by 38 in VN."}, "notes": ["The spectrum is that of independent particles, without local fields or spin–orbit coupling. The free electrons' damping isn't calculated, but taken as 0.1 eV. The transitions between bands are smeared by 0.1 eV, and their lifetimes, which would smooth peaks and dips, are left out.", "A reflectance is a flat surface's at normal incidence, and the colour is that of its mirror reflection in daylight. They and ε are means over polarisations. The film is free-standing and has that mean ε, and the sunlight is AM1.5G. The sphere is far smaller than the wavelength, and a value for a range is a mean over photon energy. The dip is the lowest clear local minimum from 390 to 750 nm, and its place is only rough.", "r²SCAN puts the filled d bands of Ag too high, so any transitions from them begin too low, in a true metal by some tenths of an eV.", "The lowest plasmon is taken as the first energy at which ε₁ rises through zero with an ε₂ under 2, or under 5 if that zero is sharp. The strongest peak of energy loss can lie far higher. Over 8 eV ε₁ often grazes zero, so the plasmon can be many eV wide, and another zero could have counted. Its energy hasn't been tested against measurement."], "structure": {"cell": {"a": 4.71, "c": 6.698}, "sites": [["Sc", "1a", 0, 0, 0], ["Mg", "1b", 0, 0, 0.5], ["Mg", "1c", 0.5, 0.5, 0], ["Mg", "1d", 0.5, 0.5, 0.5], ["Ag", "4i", 0, 0.5, 0.2537]], "relaxed_in": "r²SCAN", "starting_structure": "a calculated one from the Alexandria database"}, "values": {"unscreened_plasma_energy_of_free_electrons_eV": 5.86, "least_unscreened_plasma_energy_over_polarisations_eV": 5.73, "polarisation_of_plasmon_and_onset": "none, as they are those of the mean ε", "lowest_plasmon_eV": 9.34, "interband_onset_eV": null, "reflectance_percent": {"450 nm": 67, "550 nm": 63, "633 nm": 65, "650 nm": 65}, "permittivity_at_633_nm": {"ε1": -8.5, "ε2": 16}, "dip_in_reflectance": {"wavelength_nm": 560, "reflectance_percent": 63}, "interband_ε2": {"0.5 eV": 74, "0.75 eV": 55, "1 eV": 30, "1.25 eV": 17, "1.5 eV": 12, "2 eV": 15, "3 eV": 6.9, "5 eV": 3.9}, "plasmonic_quality_−ε1/ε2_at_633_nm": 0.53, "colour_CIELAB": {"L*": 84, "a*": 2, "b*": -3, "C*": 3}, "sunlight_absorbed_by_an_opaque_piece_percent": 28, "daylight_through_a_10_nm_film_percent": 27, "width_of_hyperbolic_range_eV": 0.0, "absorption_of_a_small_sphere_in_water_um2_per_um3": {"400 to 700 nm": 20, "700 to 1350 nm": 4.7}, "mean_interband_ε2_from_800_to_2500_nm": 34}, "ground_state": {"method": "r²SCAN", "program": "dft", "energy_above_hull_meV_per_atom": 20, "magnetic_order": "none"}, "notes_on_the_results": {"notes": ["The free electrons' plasma energy is 5.86 eV (5.7 across c and 6.1 along c). With the transitions between bands, the lowest plasmon lies at 9.34 eV, where the mean ε₁ rises through zero and ε₂, with the free electrons' part, is 1.2.", "Up to 8 eV, the mean ε₂ of the transitions between bands has local peaks of 16 at 2.0 eV and 6.5 at 4.1 eV. It is already over 1 at 0.3 eV, the lowest energy that is looked at, so no onset is given. A clear window, in which it stays under 1 just above the plasmon, is looked for only where the plasmon lies under 5 eV.", "At 633 nm, by axis, ε is −6.7 + 20i across c and −12 + 9.2i along c. Depending on the polarisation, it reflects 61% across c and 73% along c, a contrast of 13 points by the unrounded values.", "Between 0.5 and 5 eV, a small sphere of it in water absorbs with its most prominent peak at 3.48 eV, where its cross-section for each volume is 82 μm² per μm³ and ε is −2.7 + 3.4i for the polarisation that absorbs most. By 5 eV that cross-section has risen further, to 131. The sphere's plasmon needs ε₁ near −3.5 and a small ε₂."]}, "run_times": {"this_property": ["r²SCAN single point with independent-particle optics (8 atoms, 392 k-points, 196-point k-mesh for the optics, 110 bands, k·p interpolation between the k-points): 55 s on 4 vCPUs (AMD EPYC)."]}}